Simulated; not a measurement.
{"formula": "CoNi5", "space_group": "P4/mmm", "property": "relaxed structure and formation energy", "method": {"name": "r²SCAN", "program": "dft", "known_error": "On magnetic metals in our tests, it missed measured formation enthalpies by 0.08 eV per atom and volumes by 2% on average. Its competing phases and elements may have used one too. Put on one zero, their energies agreed within 0.13 meV per atom in nine of ten, but about one magnetic run in fifty ended in another state."}, "notes": ["A learned potential took the relaxation's first steps, and DFT finished it. No distortion of lower symmetry was looked for, except any that an order of spins or orbitals brings, so the crystal may be unstable against one.", "The hull is built from a list of measured and predicted phases of these elements, in the same method. Most of those were relaxed by a learned potential and then loosely by DFT, which in a few left the potential's cell as it was.", "In our tests the cohesive energies of 22 transition metals missed by 0.4 eV per atom on average, and a compound carries its elements' errors in proportion.", "The states at the Fermi level are averaged over about 0.1 eV.", "A label such as Ni1 counts that element's sites, in the structure's order.", "The formation energy is relative to ferromagnetic fcc Co (lower in r²SCAN than its usual form) and ferromagnetic fcc Ni.", "Our list of phases has no other structure of this formula, so none was compared.", "r²SCAN puts the magnetic metals Cr, Fe and Co too low in energy beside many of their compounds, so one that has been made can seem unstable, most of all where that element is among its competing phases. In our tests, the formation energies of CoSb, Co₂P, Zr₂Co, HfCo₂, FeGe, FeSi and Cr₃Si lay about 0.1 to 0.2 eV per atom above measured ones, but those of Pt's alloys with Cr or Fe (CrPt₃, FePt, FePt₃ and Fe₃Pt) lay about as far below.", "r²SCAN can give a metal moments that are too large, or that the real one lacks, and can choose the wrong order."], "values": {"formation_energy_eV_per_atom": -0.003, "energy_above_hull_meV_per_atom": 7, "cohesive_energy_eV_per_atom": 4.67, "band_gap_eV": 0.0, "states_at_fermi_level_per_eV_per_atom": 1.05, "unenhanced_sommerfeld_coefficient_mJ_per_K2_per_mol_of_atoms": 2.47, "density_g_per_cm3": 9.26, "volume_Å3_per_atom": 10.54, "magnetic_order": "ferromagnetic", "kind_of_order_is_decided_in_this_method": true, "net_moment_μB_per_formula_unit": 5.47, "dimensions_of_bonding": 3, "is_polar": false, "nearest_neighbours_Å": {"Co–Co": 2.45, "Ni–Ni": 2.45}, "neighbours": {"Co": "4 Co at 2.45 Å and 8 Ni at 2.47 Å [cuboctahedron]", "Ni1": "12 Ni at 2.45 Å [cuboctahedron]", "Ni2": "12 Ni (8 at 2.45 and 4 at 2.47 Å) [cuboctahedron]", "Ni3": "8 Ni (4 at 2.45 and 4 at 2.47 Å) and 4 Co at 2.47 Å [cuboctahedron]"}, "lowest_mixture_of_other_formulas": [{"formula": "CoNi8", "space_group": "I4/mmm", "share_of_atoms": 0.857, "formation_energy_eV_per_atom": -0.007, "structure_is_from": "Alexandria"}, {"formula": "CoNi", "space_group": "Pmma", "share_of_atoms": 0.143, "formation_energy_eV_per_atom": -0.024, "structure_is_from": "our own calculations"}], "energy_above_that_mixture_meV_per_atom": 7}, "structure": {"cell": {"a": 2.45, "c": 10.532}, "sites": [["Co", "1a", 0, 0, 0], ["Ni", "1d", 0.5, 0.5, 0.5], ["Ni", "2g", 0, 0, 0.3349], ["Ni", "2h", 0.5, 0.5, 0.1672]], "relaxed_in": "r²SCAN", "before_relaxation": {"source": "a calculated one from the Alexandria database", "space_group": "P4/mmm", "cell": {"a": 2.475, "c": 10.632}, "sites": [["Co", "1a", 0, 0, 0], ["Ni", "1d", 0.5, 0.5, 0.5], ["Ni", "2g", 0, 0, 0.334], ["Ni", "2h", 0.5, 0.5, 0.1655]]}}, "notes_on_the_results": {"notes": ["The relaxed crystal is itself among the listed phases, one from Alexandria."]}, "run_times": {"relaxation_and_ground_state": ["The learned potential PET-OMat, first guess at the structure, which DFT may not use (6 atoms): 18 s on 4 vCPUs (Intel Xeon).", "r²SCAN single point, 12 runs: from 6 s (6 atoms, 243 k-points, spin-polarised) to 21 s (12 atoms, 392 k-points, spin-polarised, light settings) on 4 vCPUs (AMD EPYC), summing to 2.5 min.", "r²SCAN single point, 8 runs (12 atoms, spin-polarised): from 8 s (384 k-points, light settings) to 31 s (784 k-points) on 16 vCPUs (AMD EPYC), summing to 1.8 min.", "r²SCAN relaxation (6 atoms, 576 k-points, spin-polarised, 5 steps): 19 s on 4 vCPUs (AMD EPYC).", "r²SCAN relaxation, 2 runs (12 atoms, 288 k-points, spin-polarised): 17 s (5 steps) and 18 s (6 steps) on 16 vCPUs (AMD EPYC).", "r²SCAN single point, 6 runs (6 atoms, 676 k-points, spin-polarised, light settings): 21 s to 1.7 min each on 4 vCPUs (AMD EPYC), summing to 7.7 min.", "r²SCAN single point, 5 runs (12 atoms, spin-polarised, light settings): from 46 s (392 k-points) to 3.1 min (384 k-points) on 16 vCPUs (AMD EPYC), summing to 9.5 min.", "r²SCAN single point, with its SCF unconverged (12 atoms, 338 k-points, spin-polarised, light settings): 3.8 min on 4 vCPUs (AMD EPYC).", "r²SCAN single point with band energies (6 atoms, 1,568 k-points, bands at 304 k-points, spin-polarised): 10 s on 16 vCPUs (AMD EPYC).", "Together these used 4.2 vCPU-hours."]}}